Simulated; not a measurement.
{"material": "amorphous Hf₇₀Y₃₀ oxynitride with 40% N", "nominal_atomic_percent": {"Hf": 27.54, "N": 24.26, "O": 36.39, "Y": 11.8}, "how_its_cells_were_made": "The learned potential PET-MAD-S 1.6 cooled 6 melts of about 100 atoms (starting temperature 4400 to 4500 K) at 97 to 290 K/ps, with its pressure corrected to DFT's, to 45% of their starting temperature, and then to 300 K in a few ps. VASP, in r²SCAN+rVV10 without spin, then relaxed each glass's atoms and volume at 0 K. Springs kept the hot anions from pairing. So fast a quench leaves more disorder than a real glass has, and the composition may really crystallise or unmix.", "cell": "Number 6 of 6. One cell's values scatter about the glass's.", "atoms_in_the_cell": {"Hf": 27, "N": 24, "O": 36, "Y": 12}, "structure": {"method": "A learned potential's quench, last relaxed in r²SCAN+rVV10 by our DFT code.", "cubic_cell_side_angstrom": 11.088, "positions_angstrom": {"Hf": [[10.22, 8.04, 7.31], [1.01, 6.59, 1.53], [4.09, 8.2, 10.55], [4.68, 8.21, 2.95], [5.04, 2.07, 0.16], [4.98, 6.0, 6.51], [4.57, 0.44, 2.8], [2.48, 9.92, 1.28], [9.93, 10.91, 1.45], [4.06, 5.51, 1.05], [7.6, 1.11, 3.29], [2.6, 2.89, 2.08], [10.54, 3.25, 1.75], [6.18, 4.9, 3.6], [6.7, 7.08, 9.26], [10.28, 4.23, 7.74], [1.79, 9.33, 8.44], [7.51, 0.34, 7.18], [10.99, 0.82, 6.85], [5.2, 3.51, 8.33], [9.38, 10.07, 4.99], [5.07, 2.4, 5.24], [8.19, 2.97, 5.75], [2.42, 3.58, 6.62], [7.41, 7.72, 5.4], [6.52, 10.37, 0.05], [9.45, 10.14, 9.66]], "N": [[6.74, 2.45, 7.09], [5.02, 3.75, 1.41], [2.62, 10.15, 10.31], [7.78, 6.69, 10.93], [6.99, 2.96, 4.06], [10.34, 0.6, 10.64], [2.33, 4.94, 2.0], [6.37, 0.84, 1.57], [0.26, 10.5, 5.28], [9.49, 7.87, 5.33], [4.8, 6.22, 2.74], [1.13, 7.96, 7.02], [4.54, 4.41, 5.1], [8.51, 9.71, 0.36], [3.63, 4.97, 7.69], [9.52, 4.46, 5.92], [3.59, 1.96, 3.78], [3.31, 1.07, 1.15], [4.01, 2.27, 6.97], [2.82, 7.84, 1.2], [6.51, 8.39, 3.73], [3.36, 9.98, 3.46], [4.97, 6.38, 10.5], [8.75, 1.0, 5.39]], "O": [[9.63, 10.26, 7.42], [7.65, 5.62, 2.47], [10.3, 7.51, 1.23], [5.91, 7.81, 6.88], [0.73, 10.54, 2.0], [5.87, 0.45, 4.43], [8.55, 7.85, 8.58], [1.24, 0.35, 8.28], [10.98, 8.79, 9.29], [3.78, 2.49, 9.67], [5.04, 9.41, 1.19], [6.23, 5.37, 8.05], [5.9, 8.88, 9.78], [9.11, 4.46, 9.31], [8.77, 10.26, 3.11], [1.18, 1.99, 5.93], [9.43, 1.56, 2.37], [7.85, 0.24, 9.19], [5.65, 10.93, 7.32], [1.01, 2.9, 0.55], [3.11, 9.96, 6.89], [6.44, 3.1, 10.04], [7.5, 9.73, 5.97], [0.88, 2.48, 3.06], [6.78, 5.8, 5.3], [1.14, 3.8, 8.16], [3.86, 7.55, 5.02], [1.42, 4.9, 5.45], [5.38, 0.44, 10.05], [9.71, 2.16, 7.8], [1.2, 7.14, 3.64], [10.7, 6.19, 8.08], [3.05, 7.83, 8.92], [10.67, 5.07, 2.49], [0.93, 6.05, 10.67], [8.92, 3.41, 0.6]], "Y": [[9.88, 6.62, 10.16], [3.95, 0.49, 8.37], [10.64, 5.8, 4.58], [1.51, 1.25, 10.35], [8.61, 2.35, 9.8], [7.16, 4.7, 0.47], [1.59, 0.78, 4.12], [1.84, 6.05, 8.61], [5.03, 9.63, 5.77], [1.81, 8.73, 5.12], [8.22, 7.72, 1.8], [2.9, 5.68, 4.06]]}}, "density": {"method": "The volume that VASP's r²SCAN+rVV10 gave after the learned potential's quench.", "known_error": "It was 4% from the measured density (root mean square) in 45 oxide glasses and dense films.", "g_per_cm3": 8.28}, "thermal_conductivity": {"method": "Calculated by the harmonic theory of Allen and Feldman, in r²SCAN+rVV10 without spin, by our plane-wave PAW DFT code. That relaxed the cell's atoms again at its volume, to 0.003 eV/Å, and found its force constants by perturbation theory, at 500 eV and Γ. They were interpolated to 4×4×4 wavevectors, with the long-ranged forces of the Born charges. A mode's diffusivity sums its couplings to the others by the heat flux, and we gave that sum's delta function a Gaussian's standard deviation of 1.1 meV, which is four spacings of the lower half of the modes. The modes have Bose–Einstein statistics, and the structure is frozen at every temperature. Anharmonicity, the long free paths of sound waves, any electrons' heat and a film's interfaces are left out.", "known_error": "It usually reads low, and it failed its check on films. For about 55 bulk oxide glasses at room temperature, it gave a median 0.8 of the measured value, and 0.65 to 1.1 for eight in ten. About a quarter of those were measured as diffusivities, which we multiplied by our own heat capacities. For 19 oxide and nitride films the median was 0.8 too, but that range was 0.5 to 1.6, and it predicted the changes between one laboratory's films no better than assuming none. In–Zn and In–Ga–Zn oxides read 0.45 to 0.75, and no oxide of Hf or Zr could be checked. Other temperatures are nearly unchecked, and the cold values can be much lower still, as Si₃N₄'s was at 100 K.", "cautions": ["Some of these results are doubtful; see the notes after them."], "at_300_k_w_per_m_k": 0.747, "along_x_y_and_z_at_300_k_w_per_m_k": [0.757, 0.746, 0.738], "by_temperature_w_per_m_k": {"100 K": 0.401, "150 K": 0.532, "200 K": 0.628, "250 K": 0.698, "300 K": 0.747, "400 K": 0.809, "500 K": 0.843, "600 K": 0.864}, "notes_on_the_results": {"cautions": ["In this cell, some interpolated modes away from Γ are imaginary, and are left out."]}}, "dielectric_response": {"method": "Perturbation theory in r²SCAN+rVV10 by our DFT code, on a shifted 2×2×2 mesh, with the ions' part from the harmonic modes at Γ. One soft mode can dominate that part in a cell.", "known_error": "These weren't themselves checked against measurements. In 356 oxide cells both constants were a median 2% above those of a method in VASP, whose static constant erred by about 25% against measured oxides. That one was 1.6 to 1.8 times too high for five of nine films with much La or Zr, and only 0.4 to 0.6 of the four highest measured constants, those of Nb₂O₅, SrTa₂O₆, LaLuO₃ and a bismuth borate.", "electronic_dielectric_constant": 5.31, "static_dielectric_constant": 29.0, "mean_born_charges_e": {"Hf": 4.64, "N": -3.19, "O": -2.65, "Y": 3.9}}, "notes_on_the_results": {"remarks": ["1 of the 6 melts showed Bragg peaks at first, and ended amorphous only when cooled again, faster."]}, "run_times": ["r²SCAN+rVV10 relaxation, perturbation theory with a field and Allen–Feldman sums in our DFT code (99 atoms): 870 s on 16 vCPUs (AMD EPYC)."]}